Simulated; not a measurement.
{"material": "amorphous Hf₀.₉Si₀.₁O₂ on monolayer WSe₂", "family": "amorphous insulators on monolayer channels", "design": {"channel": "WSe2", "host": "Hf", "guest": "Si", "share": 0.1, "nitrogen": 0}, "what": "one periodic stack of amorphous Hf₀.₉Si₀.₁O₂ and monolayer WSe₂, with two interfaces", "formula": "Hf36W12H8O84Se24Si4", "method": "A stack is periodic, with one perfect trigonal prismatic sheet of 12 formula units between the two faces of a film of the insulator. The film was melted and quenched alone by the learned potential PET-MAD, with every mass set to 25 u, and four hydrogens on each face, which extra anions balance (two H₂O in an oxide). Restraints kept it within 21 Å, the anions apart, and each hydrogen on an anion near its face. That potential, with D3's dispersion, laid the sheet on the film and set the stack's height. Then r²SCAN+rVV10 relaxed its atoms for up to about eight steps at Γ, and r²SCAN at one other k-point lined up the sheet and the film's middle by the potentials at their atoms. The insulator's edges are medians over 6 cells of the glass alone, which PET-MAD quenched and r²SCAN relaxed. They are from PBE0 with 1/ε∞ of exact exchange, in one snapshot of PET-MAD's zero-point and 300 K vibrations. The sheet is cut from the 2H crystal, as r²SCAN+rVV10 relaxes that. Its edges are the free sheet's in HSE06, each moved as spin–orbit coupling moves r²SCAN's. The code is our DFT code, but for the crystal, the spin–orbit shifts and the glass's ε∞, which are VASP's.", "check_against_measurements": {"summary": "This method failed its check, against 20 barriers for holes by photoemission on MoS₂ and WS₂ of one or more layers. A change of insulator was 1.31 eV off (root mean square), where 0.5 was allowed and predicting no change gives 1.28. The values were 1.0 eV off, and the worst, one each of TiO₂ and ZnO, 2.5 eV. Three changes of channel on silica were 0.95 eV off, against 0.57. Six conduction edges by internal photoemission were from 0.4 eV too low to 1.4 eV too high. These figures are from before hydrogen was tethered to the anions in the melt. The channel's gap, which the barrier for electrons subtracts, is unchecked, as are the density, the permittivity and the bonds.", "properties": {}}, "caveats": ["The barriers rest on the dipoles of the film's faces, which the potential and the assumed amount of hydrogen set, and the standard errors leave that out. The potential feels no long-range field, and nothing keeps a film unpolarised. So a stack's barriers are for the film's middle, between faces whose own can differ by 2 eV. An insulator that is grown on a sheet may meet it quite differently, and its screening of the sheet's gap isn't included.", "A stack has a gap if r²SCAN gives it over 0.3 eV at its one k-point. The others are averaged in, and the mean is unsound if they are the majority.", "By our own rule, a cell is partly crystallised if its cations' strongest Bragg peak is over half a perfect crystal's. Glassy ones have 0.15 to 0.4 of it, and some lie between.", "The hybrid's gaps of these glasses can miss those of real films by about 2 eV either way. Silica's is 9.9 eV against a measured 8.9 (Afanas'ev and Stesmans, 2000).", "The quick quench leaves defects in some films, such as molecules of water, or silicon with under four anions."], "this_stack": {"electron_barrier_ev": 1.633, "hole_barrier_ev": 3.088, "r2scan_gap_at_one_k_point_ev": 2.278}, "mean_of_all_stacks": {"electron_barrier_ev": 1.733, "hole_barrier_ev": 2.984, "percent_with_a_gap": 100.0}, "partly_crystallised": false, "strongest_bragg_peak_of_the_cations": 0.284, "closest_pair_across_without_hydrogen": {"atoms": "Se–O", "angstrom": 2.88}, "hydrogens_on_no_anion": 0, "quench_ps": 13.8, "structure_from_learned_potential": {"lattice_angstrom": [[11.424, 0.0, 0.0], [-5.712, 9.894, 0.0], [0.0, 0.0, 24.607]], "sites_fractional": [["W", 0.1782, 0.6906, 0.0658], ["Se", 0.8461, 0.3594, 0.9969], ["Se", 0.8449, 0.3577, 0.1323], ["W", 0.3454, 0.0239, 0.0647], ["Se", 0.0126, 0.6907, 0.9973], ["Se", 0.011, 0.6909, 0.1329], ["W", 0.1801, 0.1922, 0.0644], ["Se", 0.8458, 0.8572, 0.9965], ["Se", 0.8453, 0.8586, 0.1318], ["W", 0.3457, 0.5256, 0.0652], ["Se", 0.0139, 0.1932, 0.9972], ["Se", 0.0105, 0.1911, 0.1305], ["W", 0.5121, 0.8576, 0.0647], ["Se", 0.18, 0.5268, 0.9977], ["Se", 0.1784, 0.5237, 0.1331], ["W", 0.513, 0.3593, 0.0644], ["Se", 0.1783, 0.0232, 0.9974], ["Se", 0.179, 0.025, 0.1318], ["W", 0.6793, 0.6913, 0.0643], ["Se", 0.3462, 0.3605, 0.9973], ["Se", 0.3462, 0.3584, 0.132], ["W", 0.8445, 0.0236, 0.0637], ["Se", 0.5122, 0.6911, 0.9971], ["Se", 0.5133, 0.6919, 0.1323], ["W", 0.6793, 0.1918, 0.0641], ["Se", 0.3439, 0.8555, 0.9981], ["Se", 0.3462, 0.8584, 0.1328], ["W", 0.8452, 0.5245, 0.0648], ["Se", 0.5117, 0.1919, 0.9971], ["Se", 0.5125, 0.1917, 0.1318], ["W", 0.0114, 0.8569, 0.0648], ["Se", 0.6796, 0.5251, 0.9964], ["Se", 0.6788, 0.5249, 0.1323], ["W", 0.0124, 0.3601, 0.0646], ["Se", 0.6778, 0.0243, 0.9963], ["Se", 0.6794, 0.0251, 0.1317], ["Hf", 0.9984, 0.5928, 0.4781], ["O", 0.0204, 0.6499, 0.3135], ["O", 0.9625, 0.1317, 0.8725], ["Hf", 0.5712, 0.3539, 0.5924], ["Hf", 0.5547, 0.7663, 0.8239], ["O", 0.4253, 0.2438, 0.3036], ["Hf", 0.2415, 0.5673, 0.8116], ["Hf", 0.8103, 0.135, 0.8363], ["O", 0.3432, 0.6944, 0.2675], ["O", 0.3458, 0.5205, 0.3797], ["Hf", 0.5696, 0.526, 0.7124], ["O", 0.281, 0.6765, 0.6273], ["Hf", 0.9371, 0.0615, 0.6489], ["O", 0.4861, 0.5317, 0.2984], ["O", 0.4093, 0.8976, 0.5164], ["O", 0.3758, 0.4925, 0.696], ["Hf", 0.7258, 0.6967, 0.5994], ["O", 0.9679, 0.7448, 0.7693], ["O", 0.4433, 0.0686, 0.6096], ["O", 0.402, 0.3966, 0.4558], ["O", 0.9608, 0.4951, 0.4027], ["O", 0.1973, 0.8773, 0.6242], ["O", 0.5884, 0.6866, 0.6546], ["O", 0.1327, 0.79, 0.4223], ["O", 0.068, 0.3143, 0.418], ["O", 0.6653, 0.5098, 0.6478], ["O", 0.7128, 0.1977, 0.432], ["O", 0.4101, 0.2822, 0.6344], ["O", 0.9332, 0.9447, 0.7072], ["O", 0.7118, 0.7675, 0.5192], ["O", 0.1862, 0.3546, 0.5224], ["O", 0.6369, 0.9631, 0.8341], ["O", 0.1898, 0.6085, 0.458], ["O", 0.7905, 0.9067, 0.6028], ["O", 0.3345, 0.069, 0.7724], ["Hf", 0.4679, 0.126, 0.3553], ["Si", 0.9108, 0.51, 0.3404], ["O", 0.0699, 0.2515, 0.68], ["O", 0.7016, 0.29, 0.6114], ["Si", 0.0248, 0.6399, 0.7601], ["O", 0.6305, 0.8173, 0.334], ["O", 0.8589, 0.2073, 0.7638], ["O", 0.8987, 0.6991, 0.6085], ["O", 0.1302, 0.6597, 0.8082], ["Si", 0.4716, 0.2085, 0.756], ["O", 0.9746, 0.4471, 0.6332], ["O", 0.5073, 0.8967, 0.6501], ["Hf", 0.7527, 0.4026, 0.8185], ["Hf", 0.0467, 0.664, 0.6215], ["O", 0.9102, 0.9049, 0.8155], ["O", 0.9395, 0.1614, 0.5652], ["Si", 0.7789, 0.6186, 0.3983], ["O", 0.1826, 0.1276, 0.4539], ["O", 0.1995, 0.109, 0.6981], ["O", 0.2904, 0.1612, 0.5446], ["O", 0.1031, 0.9104, 0.2638], ["O", 0.9124, 0.4129, 0.515], ["Hf", 0.6131, 0.1048, 0.6521], ["Hf", 0.43, 0.3954, 0.3629], ["O", 0.3866, 0.6699, 0.8645], ["Hf", 0.8874, 0.2881, 0.3928], ["O", 0.1568, 0.9241, 0.8419], ["Hf", 0.0473, 0.1255, 0.4002], ["Hf", 0.2528, 0.4718, 0.4575], ["Hf", 0.439, 0.6817, 0.3292], ["O", 0.0891, 0.6717, 0.7008], ["O", 0.9409, 0.0443, 0.4762], ["O", 0.86, 0.0995, 0.373], ["Hf", 0.0729, 0.8314, 0.3473], ["O", 0.8866, 0.7655, 0.3764], ["O", 0.6728, 0.7242, 0.868], ["Hf", 0.1614, 0.2563, 0.8593], ["O", 0.5961, 0.0695, 0.3338], ["O", 0.6223, 0.587, 0.4034], ["O", 0.1436, 0.4455, 0.7434], ["O", 0.6909, 0.5081, 0.7683], ["Hf", 0.3837, 0.2095, 0.4708], ["O", 0.4245, 0.6329, 0.487], ["Hf", 0.351, 0.8601, 0.5947], ["Hf", 0.2183, 0.1184, 0.2942], ["O", 0.1283, 0.1552, 0.7895], ["Hf", 0.0736, 0.9679, 0.7598], ["Hf", 0.7782, 0.9731, 0.5253], ["O", 0.794, 0.2838, 0.8652], ["O", 0.2888, 0.4058, 0.8081], ["O", 0.2798, 0.9898, 0.34], ["O", 0.1113, 0.696, 0.5432], ["O", 0.7688, 0.5088, 0.3523], ["O", 0.4414, 0.0037, 0.8912], ["O", 0.6311, 0.692, 0.7636], ["O", 0.2333, 0.2505, 0.3567], ["Hf", 0.109, 0.1609, 0.5283], ["Hf", 0.569, 0.5961, 0.4819], ["O", 0.426, 0.8137, 0.386], ["Hf", 0.4204, 0.6893, 0.6797], ["O", 0.6911, 0.0909, 0.5554], ["O", 0.1736, 0.2048, 0.2378], ["O", 0.9092, 0.4736, 0.7605], ["Hf", 0.5826, 0.0933, 0.4909], ["Hf", 0.3086, 0.8093, 0.4456], ["O", 0.4354, 0.3245, 0.7391], ["O", 0.1157, 0.4166, 0.8704], ["O", 0.8117, 0.5617, 0.8613], ["Hf", 0.8712, 0.2955, 0.5789], ["O", 0.5977, 0.5193, 0.5504], ["O", 0.8272, 0.6005, 0.4589], ["Hf", 0.2374, 0.312, 0.7302], ["O", 0.5499, 0.2459, 0.5169], ["O", 0.505, 0.2876, 0.4016], ["O", 0.8789, 0.3623, 0.3197], ["O", 0.2837, 0.1961, 0.8887], ["O", 0.5664, 0.1819, 0.7147], ["Hf", 0.7812, 0.6912, 0.8149], ["O", 0.4143, 0.0457, 0.4377], ["O", 0.0778, 0.0561, 0.5998], ["O", 0.0539, 0.0057, 0.3441], ["O", 0.6475, 0.953, 0.4626], ["Hf", 0.9662, 0.347, 0.7087], ["Hf", 0.6562, 0.9681, 0.3784], ["O", 0.5442, 0.2474, 0.8167], ["Hf", 0.2644, 0.0875, 0.625], ["Hf", 0.3469, 0.0818, 0.8547], ["O", 0.3987, 0.7088, 0.7588], ["O", 0.817, 0.1654, 0.6567], ["H", 0.5475, 0.5426, 0.2696], ["H", 0.1165, 0.2085, 0.2101], ["H", 0.127, 0.8682, 0.2355], ["H", 0.3331, 0.7416, 0.2374], ["H", 0.0319, 0.4035, 0.8854], ["H", 0.922, 0.9662, 0.8453], ["H", 0.1427, 0.8328, 0.8403], ["H", 0.5067, 0.982, 0.8758]]}, "structure_after_r2scan": {"lattice_angstrom": [[11.424, 0.0, 0.0], [-5.712, 9.894, 0.0], [0.0, 0.0, 24.607]], "sites_fractional": [["W", 0.2568, 0.7216, 0.0626], ["Se", 0.9219, 0.3899, 0.9925], ["Se", 0.9234, 0.3882, 0.1284], ["W", 0.4238, 0.054, 0.062], ["Se", 0.0909, 0.7218, 0.9938], ["Se", 0.089, 0.7223, 0.1297], ["W", 0.2592, 0.2226, 0.06], ["Se", 0.9231, 0.8865, 0.992], ["Se", 0.9234, 0.891, 0.1283], ["W", 0.4232, 0.5551, 0.0619], ["Se", 0.0934, 0.2247, 0.9916], ["Se", 0.0886, 0.2222, 0.1248], ["W", 0.59, 0.8878, 0.0622], ["Se", 0.2593, 0.5585, 0.9933], ["Se", 0.2549, 0.5531, 0.1296], ["W", 0.5899, 0.3891, 0.0617], ["Se", 0.2583, 0.053, 0.9936], ["Se", 0.2567, 0.0563, 0.1291], ["W", 0.757, 0.7222, 0.0612], ["Se", 0.4255, 0.3911, 0.9931], ["Se", 0.4224, 0.3875, 0.1295], ["W", 0.9222, 0.0543, 0.0587], ["Se", 0.5893, 0.7216, 0.9939], ["Se", 0.5906, 0.7213, 0.1299], ["W", 0.7566, 0.2222, 0.0605], ["Se", 0.4231, 0.8859, 0.9951], ["Se", 0.4237, 0.8883, 0.1306], ["W", 0.9226, 0.5554, 0.0614], ["Se", 0.5881, 0.2216, 0.9934], ["Se", 0.5912, 0.2222, 0.1292], ["W", 0.0897, 0.8886, 0.0612], ["Se", 0.7559, 0.5551, 0.9935], ["Se", 0.7565, 0.5558, 0.1295], ["W", 0.0901, 0.3913, 0.0596], ["Se", 0.7532, 0.0537, 0.9923], ["Se", 0.7592, 0.0567, 0.1282], ["Hf", 0.9824, 0.587, 0.4792], ["O", 0.0057, 0.6405, 0.3153], ["O", 0.9384, 0.1282, 0.8748], ["Hf", 0.5507, 0.3443, 0.5932], ["Hf", 0.5328, 0.7624, 0.822], ["O", 0.4074, 0.2343, 0.3042], ["Hf", 0.2204, 0.5626, 0.8124], ["Hf", 0.785, 0.1303, 0.8398], ["O", 0.3086, 0.68, 0.2723], ["O", 0.3279, 0.5109, 0.381], ["Hf", 0.5454, 0.5155, 0.7115], ["O", 0.2555, 0.6664, 0.6276], ["Hf", 0.9161, 0.0519, 0.6508], ["O", 0.4623, 0.5199, 0.298], ["O", 0.3917, 0.8886, 0.5168], ["O", 0.3512, 0.4833, 0.6965], ["Hf", 0.7052, 0.6861, 0.5986], ["O", 0.9472, 0.7398, 0.7698], ["O", 0.4216, 0.0584, 0.6097], ["O", 0.3821, 0.386, 0.4566], ["O", 0.9431, 0.4839, 0.4045], ["O", 0.1752, 0.8693, 0.6251], ["O", 0.5629, 0.6737, 0.6521], ["O", 0.1143, 0.7808, 0.4232], ["O", 0.0502, 0.3037, 0.4186], ["O", 0.6454, 0.5011, 0.6478], ["O", 0.7032, 0.1969, 0.4368], ["O", 0.3919, 0.2734, 0.6362], ["O", 0.9119, 0.9369, 0.709], ["O", 0.69, 0.7579, 0.519], ["O", 0.1662, 0.3452, 0.5232], ["O", 0.6118, 0.9583, 0.8347], ["O", 0.1713, 0.599, 0.4588], ["O", 0.7734, 0.8963, 0.603], ["O", 0.3063, 0.0609, 0.7743], ["Hf", 0.4501, 0.1176, 0.3562], ["Si", 0.8957, 0.5, 0.3418], ["O", 0.0449, 0.2417, 0.6823], ["O", 0.6794, 0.2784, 0.6123], ["Si", 0.0031, 0.6342, 0.7605], ["O", 0.6074, 0.8048, 0.3326], ["O", 0.834, 0.2016, 0.7668], ["O", 0.8773, 0.6838, 0.6055], ["O", 0.1082, 0.6537, 0.8084], ["Si", 0.445, 0.1985, 0.757], ["O", 0.9527, 0.4369, 0.6351], ["O", 0.4843, 0.8858, 0.6499], ["Hf", 0.7289, 0.3959, 0.8185], ["Hf", 0.0271, 0.6525, 0.6217], ["O", 0.8874, 0.8992, 0.8161], ["O", 0.9187, 0.153, 0.5657], ["Si", 0.761, 0.6081, 0.3982], ["O", 0.1618, 0.1144, 0.4556], ["O", 0.1771, 0.1022, 0.6989], ["O", 0.2715, 0.1554, 0.5461], ["O", 0.092, 0.9025, 0.2645], ["O", 0.8966, 0.4112, 0.5192], ["Hf", 0.5892, 0.0934, 0.6532], ["Hf", 0.4107, 0.3852, 0.363], ["O", 0.368, 0.667, 0.8638], ["Hf", 0.8694, 0.2762, 0.3929], ["O", 0.1321, 0.9234, 0.8448], ["Hf", 0.0291, 0.1143, 0.4013], ["Hf", 0.2338, 0.4622, 0.4585], ["Hf", 0.4151, 0.6689, 0.3294], ["O", 0.0666, 0.6659, 0.7008], ["O", 0.9206, 0.0333, 0.4774], ["O", 0.8409, 0.087, 0.3747], ["Hf", 0.0555, 0.8218, 0.348], ["O", 0.8681, 0.755, 0.376], ["O", 0.65, 0.719, 0.8655], ["Hf", 0.1371, 0.2528, 0.8623], ["O", 0.5842, 0.0658, 0.3378], ["O", 0.6039, 0.5757, 0.4033], ["O", 0.1198, 0.4382, 0.7444], ["O", 0.6664, 0.4985, 0.767], ["Hf", 0.3633, 0.1989, 0.4717], ["O", 0.4057, 0.6222, 0.488], ["Hf", 0.3268, 0.8504, 0.5944], ["Hf", 0.2007, 0.1084, 0.2946], ["O", 0.1053, 0.1499, 0.7919], ["Hf", 0.0549, 0.9646, 0.7625], ["Hf", 0.7582, 0.9637, 0.5262], ["O", 0.7684, 0.2797, 0.8674], ["O", 0.2642, 0.4003, 0.8093], ["O", 0.2621, 0.9813, 0.3427], ["O", 0.1011, 0.695, 0.5435], ["O", 0.7529, 0.4978, 0.3531], ["O", 0.4175, 0.0011, 0.8917], ["O", 0.6073, 0.6846, 0.761], ["O", 0.2151, 0.239, 0.3587], ["Hf", 0.0888, 0.1517, 0.5295], ["Hf", 0.5498, 0.5849, 0.482], ["O", 0.4077, 0.8024, 0.3873], ["Hf", 0.3965, 0.6787, 0.6791], ["O", 0.6701, 0.0803, 0.5568], ["O", 0.1551, 0.2017, 0.2426], ["O", 0.8866, 0.4683, 0.7608], ["Hf", 0.565, 0.0857, 0.4919], ["Hf", 0.2906, 0.8001, 0.4466], ["O", 0.4103, 0.3159, 0.7404], ["O", 0.0952, 0.4156, 0.8719], ["O", 0.7883, 0.5564, 0.8596], ["Hf", 0.8504, 0.2863, 0.5808], ["O", 0.5776, 0.5086, 0.5503], ["O", 0.8101, 0.5924, 0.4589], ["Hf", 0.2135, 0.3049, 0.7324], ["O", 0.5285, 0.2357, 0.5177], ["O", 0.4851, 0.2778, 0.4024], ["O", 0.8646, 0.3534, 0.3202], ["O", 0.2647, 0.1997, 0.89], ["O", 0.5383, 0.1695, 0.7154], ["Hf", 0.7572, 0.6848, 0.8129], ["O", 0.3975, 0.0378, 0.4385], ["O", 0.0586, 0.0503, 0.6013], ["O", 0.0361, 0.9957, 0.3447], ["O", 0.6294, 0.9453, 0.4627], ["Hf", 0.9422, 0.3381, 0.711], ["Hf", 0.6368, 0.9536, 0.3786], ["O", 0.5188, 0.2394, 0.8173], ["Hf", 0.2432, 0.0791, 0.6264], ["Hf", 0.3237, 0.0806, 0.8572], ["O", 0.3755, 0.7019, 0.7578], ["O", 0.7931, 0.1535, 0.6583], ["H", 0.5153, 0.526, 0.2666], ["H", 0.1133, 0.2325, 0.2171], ["H", 0.1108, 0.8599, 0.2346], ["H", 0.2502, 0.6846, 0.2456], ["H", 0.0158, 0.4076, 0.8894], ["H", 0.8973, 0.9579, 0.8466], ["H", 0.115, 0.8311, 0.8453], ["H", 0.4817, 0.9774, 0.8764]]}, "definitions": "The barrier for holes is the channel's valence edge less the insulator's, and that for electrons is the insulator's conduction edge less the channel's. By our own rule, the glass's valence edge passes over one filled level for every 20 anions, which in oxides usually puts it 0.2 to 0.7 eV under the highest, and with nitrogen can put it further. Its conduction edge passes over up to as many empty levels that are spread over fewer than ten atoms.", "run_times": ["r²SCAN and HSE06 on the channel in our DFT code, 2 runs (3 to 12 atoms): 24 to 45 s each on 16 vCPUs (AMD EPYC, Intel Xeon).", "melt, quench and vibrations of the glass with PET-MAD, 6 runs (99 atoms): 1,576 to 2,757 s each on 4 vCPUs (AMD EPYC).", "r²SCAN relaxation of the glass in our DFT code, 6 runs (99 atoms): 158 to 299 s each on 16 vCPUs (AMD EPYC, Intel Xeon).", "levels of the glass in our DFT code, once with HSE06 and twice with dielectric-dependent PBE0, 6 runs (99 atoms): 419 to 753 s each on 16 vCPUs (AMD EPYC, Intel Xeon).", "melt and quench of the film with PET-MAD, 16 runs (132 atoms): 830 to 1,833 s each on 4 vCPUs (AMD EPYC, Intel Xeon).", "relaxation of the sheet on the film with PET-MAD and D3, 16 runs (168 atoms): 453 to 750 s each on 4 vCPUs (AMD EPYC).", "r²SCAN+rVV10 relaxation of the stack in our DFT code, 16 runs (168 atoms): 106 to 596 s each on 16 vCPUs (AMD EPYC, Intel Xeon)."]}